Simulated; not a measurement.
{"formula": "Mg14FeVO16", "space_group": "Pmmm", "property": "refractive index and optical absorption", "method": {"name": "r²SCAN+U by independent particles, moved to HSE06's gap, without excitons, local fields, phonons or spin–orbit coupling", "program": "dft", "known_error": "We have no test on magnets, and in our tests on 54 other crystals with direct gaps over 1.2 eV, it missed the refractive index measured below the gap by 3% on average."}, "notes": ["In a magnet one shift for all transitions is crude, and those within an ion's own shell, which colour many such crystals, are missing.", "The onsets share the error of HSE06's gap. In our tests on 44 magnetic insulators of 3d metals, HSE06 missed the measured gap, mostly an edge of absorption, by 0.7 eV on average, and was usually too wide.", "The remaining notes are on the crystal's structure and ground state.", "In our tests on oxides, the gap in r²SCAN with a U missed measured ones by 0.5 eV on average, and was about as often too wide as too narrow.", "r²SCAN+U can choose the wrong magnetic order, or give one to a crystal that really has none."], "caution": "Some of these results are doubtful; see the notes after them.", "structure": {"cell": {"a": 4.234, "b": 8.413, "c": 8.465}, "sites": [["Mg", "1a", 0, 0, 0], ["Mg", "1e", 0, 0.5, 0], ["Mg", "2o", 0.5, 0.2495, 0], ["Mg", "2p", 0.5, 0.249, 0.5], ["Mg", "2s", 0.5, 0, 0.2504], ["Mg", "2t", 0.5, 0.5, 0.249], ["Mg", "4u", 0, 0.2491, 0.248], ["Fe", "1c", 0, 0, 0.5], ["V", "1g", 0, 0.5, 0.5], ["O", "1b", 0.5, 0, 0], ["O", "1d", 0.5, 0, 0.5], ["O", "1f", 0.5, 0.5, 0], ["O", "1h", 0.5, 0.5, 0.5], ["O", "2m", 0, 0.251, 0], ["O", "2n", 0, 0.2468, 0.5], ["O", "2q", 0, 0, 0.242], ["O", "2r", 0, 0.5, 0.2457], ["O", "4v", 0.5, 0.2504, 0.251]], "relaxed_in": "r²SCAN+U (U = 2.5 eV on Fe and 1 eV on V)", "starting_structure": "a calculated one from the Materials Project"}, "values": {"refractive_index_at_long_wavelengths": 1.77, "electronic_permittivity": 3.12, "refractive_index_at_589_nm": 1.79, "refractive_index_at_589_nm_by_polarisation": {"along a": 1.79, "along b": 1.83, "along c": 1.77}, "birefringence_at_long_wavelengths": 0.035, "birefringence_at_589_nm": 0.058, "abbe_number": 31, "onset_of_direct_absorption_at_1_per_μm_eV": 3.27, "onset_above_band_gap_eV": 0.06, "onset_of_direct_absorption_at_10_per_μm_eV": 3.3, "direct_absorption_at_589_nm_per_μm": 0, "efficiency_of_an_ideal_solar_cell_0.5_μm_thick_by_direct_absorption_percent": 1.2}, "ground_state": {"method": "r²SCAN+U", "program": "dft", "energy_above_hull_meV_per_atom": 31, "magnetic_order": "antiferromagnetic"}, "notes_on_the_results": {"notes": ["Every transition is moved up by 0.70 eV, which makes the least direct gap 3.27 eV, as in HSE06. The band gap in HSE06 is 3.21 eV, and without phonons nothing is absorbed between the two. The calculated cell, of 64 atoms, is nearly 32 copies of a smaller one, whose bands it folds together, so the least direct gap here may be an indirect gap of that smaller cell.", "The transition across r²SCAN+U's least direct gap is forbidden or nearly so: its Kane energy 2|p|²/m is under 0.01 eV. No transition at that point up to 3.0 eV higher has a mean Kane energy of 1 eV. But absorption is strong just above that gap, so the transition across the least direct gap doesn't describe the edge.", "Some polarisation reaches 1 per μm at 3.27 eV, but from 3.50 to 4.98 eV none does, and only at 6.21 eV do they all. By axis, it is first reached at 4.98 eV along a, 3.27 eV along b and 6.17 eV along c. In between, the strongest absorption falls back to 0.04 per μm, at 3.56 eV.", "Up to 10 eV, the mean ε₂, smoothed by 0.1 eV, has peaks of 0.86 at 3.4 eV and 0.51 at 5.2 eV.", "A weaker band lies below the main absorption, and the onset at 1 per μm may be either's.", "The remaining notes are on the crystal's structure and ground state.", "The lowest calculated mixture of competing phases rests on the fitted energy of Fe, with which that metal's compounds are usually off by 0.1 eV for each of its atoms, and seldom by over 0.3. Alloys and other metal-rich compounds of Fe are left out in r²SCAN+U, and one of them might lower the mixture."]}, "run_times": {"this_property": ["HSE06 single point with band energies (64 atoms, 8 k-points, bands at 5 k-points, spin-polarised): 67 s on 32 vCPUs (AMD EPYC).", "r²SCAN+U single point with independent-particle optics (64 atoms, 96 k-points, 48-point k-mesh for the optics, 435 bands, k·p interpolation between the k-points, spin-polarised): 2.8 min on 16 vCPUs (AMD EPYC).", "r²SCAN+U single point with independent-particle optics (64 atoms, 96 k-points, 1 k-point for the optics, 108 empty bands, spin-polarised): 92 s on 16 vCPUs (AMD EPYC).", "Together these used 1.7 vCPU-hours."]}}